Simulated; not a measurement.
{"formula": "Zr3Au2Zn4", "space_group": "C2/m", "property": "magnetic ground state among collinear orders", "method": {"name": "r²SCAN", "program": "dft", "known_error": "On metals with no moment on V to Ni or in an f shell in our tests, it told rightly whether a magnet has a net moment or is an antiferromagnet in 4 of 7, gave moments to 7 of 18 that have no magnetic order, and made weak magnets' moments several times too large. Its competing phases and elements may have used any of our builds. Put on one zero, their energies agreed within 0.13 meV per atom in nine of ten, but about one magnetic run in fifty ended in another state."}, "notes": ["The moments are spins alone, and a site's is that within a sphere whose radius is about 0.4 of its atom's shortest bond.", "A label such as Zr1 counts that element's sites, in the structure's order.", "The values with spin–orbit coupling rest on a further run, with no atom moved and the spins started along c. All the others leave it out.", "The polarisation is averaged over about 0.1 eV."], "caution": "Some of these results are doubtful; see the notes after them.", "values": {"magnetic_order": "ferrimagnetic", "kind_of_order_is_decided_in_this_method": false, "net_moment_μB_per_formula_unit": 0.01, "magnetisation_T": 0.001, "site_moments_μB": {"Zr1": 0.22, "Zr2": -0.1}, "spin_polarisation_at_fermi_level_percent": 2, "with_spin_orbit": {"sizes_of_spin_moments_μB": {"Zr": {"from": 0.09, "to": 0.19}}}, "without_it_on_the_same_k_points": {"sizes_of_spin_moments_μB": {"Zr": {"from": 0.1, "to": 0.21}}}, "list_of_orders": [{"order": "parallel spins on Zr1 with Zr2 opposed", "energy_meV_per_magnetic_atom": 0}, {"order": "spins opposed in all of the Zr1–Zr1 pairs at 5.38 Å", "energy_meV_per_magnetic_atom": 2.6}, {"order": "no moments", "energy_meV_per_magnetic_atom": 6.5}]}, "structure": {"cell": {"a": 9.799, "b": 4.491, "c": 8.349, "beta": 121.63}, "sites": [["Zr", "2a", 0, 0, 0], ["Zr", "4i", 0.335, 0, 0.3321], ["Au", "4i", 0.3878, 0, 0.7235], ["Zn", "4i", 0.0619, 0, 0.399], ["Zn", "4i", 0.2823, 0, 0.9545]], "relaxed_in": "r²SCAN", "starting_structure": "a calculated one from the Alexandria database"}, "ground_state": {"method": "r²SCAN", "program": "dft", "energy_above_hull_meV_per_atom": 29}, "notes_on_the_results": {"notes": ["By their coarse meshes of k-points, the list's energies can be several meV off.", "The magnetic order is undecided, since the lowest states are too close to rank with confidence. The values are for one of them. The sites' moments are largely cancelled by an opposed spin that is spread over the other atoms and between them. DFT often gives a metal weak moments that the real one lacks, so this one's may not be real.", "This is the lowest state found from seven collinear starts. The list's distances and energies, per magnetic atom, are from rougher runs with fewer k-points, on the structure relaxed from parallel spins. With the two compared states relaxed and with the full k-points, the best other state whose large spins aren't parallel lies 1.4 meV per magnetic atom higher. The atoms that count as magnetic here are 1/3 of the Zr."]}}